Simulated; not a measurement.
{"formula": "NbB", "space_group": "Cmcm", "property": "surface energy and work function", "of": {"face": "(1 1 0)", "termination": "Nb, with B at 0.91 Å beneath it as cut"}, "method": {"name": "r²SCAN on a slab", "program": "dft", "known_error": "In our r²SCAN tests, work functions were 0.2 eV too low on average and up to 0.7 (37 faces of 16 crystals), and five elements' mean surface energies within 21% of measurement; compounds' are untested."}, "notes": ["The surface stress is rough: in our test on one face of a metal, it went from 0.8 to 1.9 N/m with the mesh and the thickness.", "The cut breaks 40.6 Nb–B (2.41 to 2.43 Å) and 40.6 Nb–Nb (2.93 to 3.30 Å) bonds per nm², for the two new faces together.", "The slab is bare and stoichiometric. A learned potential (PET-OMat) chose its cut and starting positions, from which r²SCAN relaxed it. A reconstruction may have been missed, and no other thickness was tried."], "values": {"surface_energy_J_per_m2": 4.28, "work_function_eV": 3.12, "tensile_surface_stress_averaged_over_directions_N_per_m": 4.1, "outer_atoms_move_out_from_slab_middle_A": {"Nb": -0.14}}, "measured": ["Measured on NbB (Cmcm): work function 3.58 eV (extrapolated to 0 K from linear high-temperature dependence).", "Measured on NbB (Cmcm): work function 3.61 eV (298 K)."], "structure": {"cell": {"a": 3.299, "b": 8.744, "c": 3.166}, "sites": [["Nb", "4c", 0, 0.1453, 0.25], ["B", "4c", 0, 0.4417, 0.25]], "relaxed_in": "r²SCAN", "starting_structure": "a measured one from the Crystallography Open Database", "slab": {"atoms": 20, "thickness_A": 15.4, "surface_cell": {"a": 3.17, "b": 4.67, "gamma": 90.0}}}, "ground_state": {"method": "r²SCAN", "program": "dft", "energy_above_hull_meV_per_atom": 0, "magnetic_order": "none"}, "run_times": {"this_property": ["The learned potential PET-OMat, first guess at the structure, which DFT may not use (4 atoms): 11 s on 4 vCPUs (AMD EPYC).", "The learned potential PET-OMat, screening and relaxations of candidate slabs, 3 runs (at most 112 atoms): from 22 s (1 face) to 79 s (12 faces) on 16 vCPUs, summing to 2.0 min.", "r²SCAN relaxation in a fixed cell, 3 runs (cell with vacuum): from 18 s (16 atoms, 132 k-points, 4 steps) to 74 s (20 atoms, 121 k-points, 5 steps) on 16 vCPUs (AMD EPYC), summing to 2.0 min.", "r²SCAN single point, 3 runs (cell with vacuum): from 8 s (16 atoms, 306 k-points) to 32 s (20 atoms, 289 k-points) on 16 vCPUs (AMD EPYC), summing to 52 s.", "r²SCAN single point, 3 runs (4 atoms): from 10 s (6,069 k-points) to 12 s (4,590 k-points) on 4 vCPUs (AMD EPYC), summing to 33 s.", "Together these used 82 vCPU-minutes.", "These runs were for 3 cuts of its faces together."]}}